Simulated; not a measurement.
{"series": "W(CH3NCH2)* → W* + CH3NCH2*, on the clean faces of conductors", "what_changes": "the face", "about": "These values are gathered from the members' own records, and the series may have further members that aren't given here. A pair of members is compared in the methods that have both. The methods disagree on it if two put it in opposite orders, each by more than any stated margin, and it's otherwise too close to tell if one is within that margin. Signs are counted likewise. A percentage is null where the mean size is within the margin. Agreement between methods doesn't show that they're right.", "quantities": [{"quantity": "the reaction's energy, in eV", "methods_and_checks": ["Plane-wave PAW DFT. rev-vdW-DF2 made the structures and vibrations, from starts that learned potentials proposed, and r²SCAN+rVV10, optB88-vdW and RPBE are single points on those structures. optB88-vdW is close kin to rev-vdW-DF2, so their agreement shows little, and RPBE has no dispersion, so it binds large fragments too weakly. A star marks what is adsorbed. Each fragment is alone in its cell on a clean face, where a film that grows is crowded and rough. Energies are electronic, with no zero-point energy unless they say so. Against 9 binding energies of H, O and small molecules on Ru, Rh and Ir, derived from measurements, the mean absolute error was 0.33 eV (29% of the mean size) in rev-vdW-DF2, 0.49 (43%) in r²SCAN+rVV10, 0.33 (29%) in optB88-vdW and 0.29 (25%) in RPBE. In rev-vdW-DF2, all of them were too strong. RPBE's error is mostly that of NH₃ and two alkanes, which it binds too weakly or not at all. In rev-vdW-DF2, 7 differences between them of over 0.2 eV (0.61 on average) were 25% off, and 100% had the right sign. So rev-vdW-DF2 missed our pass mark (0.2 eV and 25%, with differences under 50% off and 85% right in sign). Trends between faces are barely tested. No measured case had a halogen, a precursor or a large ligand, or was on Mo or a compound. In all 26 whole reactions that were checked against tabulated enthalpies (of metal halides, carbonyls and RuO₄), all four methods put the way from the gaseous precursor to the film too far uphill, by a mean 1.6 to 1.9 eV a molecule (47% to 57% of the mean size). Their spread doesn't show this error, and how it's shared among the steps is unknown."], "members": [{"member": "W(110)", "rev-vdW-DF2": -0.31, "r²SCAN+rVV10": -0.37, "optB88-vdW": -0.32, "RPBE": -0.37}, {"member": "tetragonal WSi₂(112)", "note": "CH3NCH2* moves an atom of the slab by 1.35 Å, so it doesn't simply lie on the face as that was cut.", "rev-vdW-DF2": 1.02, "r²SCAN+rVV10": 1.11, "optB88-vdW": 0.93, "RPBE": 1.18}], "agreement": {"margin": 0.05, "all methods but RPBE": {"on_each_member's_sign": {"agree": 2, "disagree": 0}, "on_each_pair's_order": {"agree": 1, "disagree": 0}}, "all methods": {"on_each_member's_sign": {"agree": 2, "disagree": 0}, "on_each_pair's_order": {"agree": 1, "disagree": 0}}, "r²SCAN+rVV10 against rev-vdW-DF2": {"on_each_member's_sign": {"agree": 2, "disagree": 0}, "on_each_pair's_order": {"agree": 1, "disagree": 0}, "mean_difference": 0.015, "mean_absolute_difference_as_percent_of_the_mean_size": 11.3, "mean_absolute_difference_in_changes_between_members_as_percent_of_their_mean_size": 11.3}, "optB88-vdW against rev-vdW-DF2": {"on_each_member's_sign": {"agree": 2, "disagree": 0}, "on_each_pair's_order": {"agree": 1, "disagree": 0}, "mean_difference": -0.05, "mean_absolute_difference_as_percent_of_the_mean_size": 7.5, "mean_absolute_difference_in_changes_between_members_as_percent_of_their_mean_size": 6.0}, "RPBE against rev-vdW-DF2": {"on_each_member's_sign": {"agree": 2, "disagree": 0}, "on_each_pair's_order": {"agree": 1, "disagree": 0}, "mean_difference": 0.05, "mean_absolute_difference_as_percent_of_the_mean_size": 16.5, "mean_absolute_difference_in_changes_between_members_as_percent_of_their_mean_size": 16.5}}}, {"quantity": "the barrier, as the rise from the reactants to the highest of them, the top and the products, in eV", "methods_and_checks": ["Plane-wave PAW DFT. rev-vdW-DF2 made the structures and vibrations, from starts that learned potentials proposed, and r²SCAN+rVV10, optB88-vdW and RPBE are single points on those structures. optB88-vdW is close kin to rev-vdW-DF2, so their agreement shows little, and RPBE has no dispersion, so it binds large fragments too weakly. A star marks what is adsorbed. Each fragment is alone in its cell on a clean face, where a film that grows is crowded and rough. Energies are electronic, with no zero-point energy unless they say so. Against 15 barriers of small molecules on Ru, Rh, Ir and NiAl, derived from measurements (three are those of functionals that match molecular beams, one of them RPBE), the mean absolute error was 0.41 eV (46% of the mean size) in rev-vdW-DF2, 0.50 (55%) in r²SCAN+rVV10, 0.35 (39%) in optB88-vdW and 0.16 (18%) in RPBE. On average rev-vdW-DF2 put the 7 from the gas 0.56 eV (77%) too low, the 5 splittings on the surface 0.29 eV (31%) too low and the 3 recombinations 0.28 eV (22%) too high. In rev-vdW-DF2, 29 differences between them of over 0.2 eV (0.87 on average) were 58% off, and 86% had the right sign. So rev-vdW-DF2 missed our pass mark (0.2 eV and 25%, with differences under 50% off and 85% right in sign). RPBE met it. Trends between faces are barely tested. No measured case had a halogen, a precursor or a large ligand, or was on Mo or a silicide. In all 26 whole reactions that were checked against tabulated enthalpies (of metal halides, carbonyls and RuO₄), all four methods put the way from the gaseous precursor to the film too far uphill, by a mean 1.6 to 1.9 eV a molecule (47% to 57% of the mean size). Their spread doesn't show this error, and how it's shared among the steps is unknown."], "members": [{"member": "W(110)", "rev-vdW-DF2": 0.55, "r²SCAN+rVV10": 0.64, "optB88-vdW": 0.5, "RPBE": 0.49}, {"member": "tetragonal WSi₂(112)", "note": "CH3NCH2* moves an atom of the slab by 1.35 Å, so it doesn't simply lie on the face as that was cut. ", "rev-vdW-DF2": 1.49, "r²SCAN+rVV10": 1.65, "optB88-vdW": 1.47, "RPBE": 1.65}], "agreement": {"margin": 0.05, "all methods but RPBE": {"on_each_member's_sign": {"agree": 2, "disagree": 0}, "on_each_pair's_order": {"agree": 1, "disagree": 0}}, "all methods": {"on_each_member's_sign": {"agree": 2, "disagree": 0}, "on_each_pair's_order": {"agree": 1, "disagree": 0}}, "r²SCAN+rVV10 against rev-vdW-DF2": {"on_each_member's_sign": {"agree": 2, "disagree": 0}, "on_each_pair's_order": {"agree": 1, "disagree": 0}, "mean_difference": 0.125, "mean_absolute_difference_as_percent_of_the_mean_size": 12.3, "mean_absolute_difference_in_changes_between_members_as_percent_of_their_mean_size": 7.4}, "optB88-vdW against rev-vdW-DF2": {"on_each_member's_sign": {"agree": 2, "disagree": 0}, "on_each_pair's_order": {"agree": 1, "disagree": 0}, "mean_difference": -0.035, "mean_absolute_difference_as_percent_of_the_mean_size": 3.4, "mean_absolute_difference_in_changes_between_members_as_percent_of_their_mean_size": 3.2}, "RPBE against rev-vdW-DF2": {"on_each_member's_sign": {"agree": 2, "disagree": 0}, "on_each_pair's_order": {"agree": 1, "disagree": 0}, "mean_difference": 0.05, "mean_absolute_difference_as_percent_of_the_mean_size": 10.8, "mean_absolute_difference_in_changes_between_members_as_percent_of_their_mean_size": 23.4}}}]}